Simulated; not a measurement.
{"series": "A free film of a compound in the phase monoclinic (P2₁/c) with (110) faces, 8 layers of cations thick, at +1.5% biaxial strain, bare", "what_changes": "the compound", "about": "These values are gathered from the members' own records, and the series may have further members that aren't given here. A pair of members is compared in the methods that have both. The methods disagree on it if two put it in opposite orders, each by more than any stated margin, and it's otherwise too close to tell if one is within that margin. Signs are counted likewise. A percentage is null where the mean size is within the margin. Agreement between methods doesn't show that they're right.", "quantities": [{"quantity": "the mean surface energy of its two faces, in J/m²", "methods_and_checks": ["Single points, in VASP unless another code is named, on r²SCAN+rVV10 structures that the learned potential PET-MAD searched, at 0 K with static nuclei. One-shot HSE06 is HSE06's energy and levels on r²SCAN+rVV10's orbitals, without self-consistency. r²SCAN+rVV10's bare surface energies, as means over Wulff shapes, against 17 measured on oxides, nearly all by calorimetry on powders: 28% off on average (our mark is 25%), and 7 are too large in size; the changes between them are 79% off (mark 50%), and 37 of 49 go the right way. This missed our marks. The measurements disagree too: monoclinic ZrO2 has 3.45 J/m² by its heat of solution (Radha et al., 2009), and 1.93 by that of adsorbing water (Drazin and Castro, 2015). r²SCAN+rVV10's shifts of the outer atoms, against 18 from diffraction on TiO2, Al2O3, MgO and ZnO: 64% off on average (our mark is 40%), and 12 are too large in size; 16 of 18 have the right sign. This missed our marks. A search with twice the effort, from another seed, found a lower form, by over 0.02 J/m², in 0 of 40 bare films that keep their phase. The largest gain was 0.00 J/m², or 0% of their mean surface energy. The records give the forms so found, but a film with no such start may have missed as much."], "members": [{"member": "HfO2", "r²SCAN+rVV10": 1.839, "r²SCAN": 1.611, "PBEsol": 1.481, "LDA": 1.668, "one-shot HSE06": 1.471, "HSE06": 1.465}, {"member": "ZrO2", "r²SCAN+rVV10": 1.653, "r²SCAN": 1.443, "PBEsol": 1.33, "LDA": 1.52, "one-shot HSE06": 1.334, "HSE06": 1.332}, {"member": "Hf0.5Zr0.5O2", "r²SCAN+rVV10": 1.744, "r²SCAN": 1.525, "PBEsol": 1.405, "LDA": 1.592, "one-shot HSE06": 1.401, "HSE06": 1.397}], "agreement": {"margin": 0.02, "all methods": {"on_each_member's_sign": {"agree": 3, "disagree": 0}, "on_each_pair's_order": {"agree": 3, "disagree": 0}}, "r²SCAN against r²SCAN+rVV10": {"on_each_member's_sign": {"agree": 3, "disagree": 0}, "on_each_pair's_order": {"agree": 3, "disagree": 0}, "mean_difference": -0.219, "mean_absolute_difference_as_percent_of_the_mean_size": 12.5, "mean_absolute_difference_in_changes_between_members_as_percent_of_their_mean_size": 9.7}, "PBEsol against r²SCAN+rVV10": {"on_each_member's_sign": {"agree": 3, "disagree": 0}, "on_each_pair's_order": {"agree": 3, "disagree": 0}, "mean_difference": -0.34, "mean_absolute_difference_as_percent_of_the_mean_size": 19.5, "mean_absolute_difference_in_changes_between_members_as_percent_of_their_mean_size": 18.8}, "LDA against r²SCAN+rVV10": {"on_each_member's_sign": {"agree": 3, "disagree": 0}, "on_each_pair's_order": {"agree": 3, "disagree": 0}, "mean_difference": -0.152, "mean_absolute_difference_as_percent_of_the_mean_size": 8.7, "mean_absolute_difference_in_changes_between_members_as_percent_of_their_mean_size": 20.4}, "one-shot HSE06 against r²SCAN+rVV10": {"on_each_member's_sign": {"agree": 3, "disagree": 0}, "on_each_pair's_order": {"agree": 3, "disagree": 0}, "mean_difference": -0.343, "mean_absolute_difference_as_percent_of_the_mean_size": 19.7, "mean_absolute_difference_in_changes_between_members_as_percent_of_their_mean_size": 26.3}, "HSE06 against r²SCAN+rVV10": {"on_each_member's_sign": {"agree": 3, "disagree": 0}, "on_each_pair's_order": {"agree": 3, "disagree": 0}, "mean_difference": -0.347, "mean_absolute_difference_as_percent_of_the_mean_size": 19.9, "mean_absolute_difference_in_changes_between_members_as_percent_of_their_mean_size": 28.5}}}, {"quantity": "the film's energy over the compound's usual crystal, in meV per cation", "methods_and_checks": ["Single points, in VASP unless another code is named, on r²SCAN+rVV10 structures that the learned potential PET-MAD searched, at 0 K with static nuclei. One-shot HSE06 is HSE06's energy and levels on r²SCAN+rVV10's orbitals, without self-consistency. r²SCAN+rVV10's bare surface energies, as means over Wulff shapes, against 17 measured on oxides, nearly all by calorimetry on powders: 28% off on average (our mark is 25%), and 7 are too large in size; the changes between them are 79% off (mark 50%), and 37 of 49 go the right way. This missed our marks. The measurements disagree too: monoclinic ZrO2 has 3.45 J/m² by its heat of solution (Radha et al., 2009), and 1.93 by that of adsorbing water (Drazin and Castro, 2015). r²SCAN+rVV10's shifts of the outer atoms, against 18 from diffraction on TiO2, Al2O3, MgO and ZnO: 64% off on average (our mark is 40%), and 12 are too large in size; 16 of 18 have the right sign. This missed our marks. A search with twice the effort, from another seed, found a lower form, by over 0.02 J/m², in 0 of 40 bare films that keep their phase. The largest gain was 0.00 J/m², or 0% of their mean surface energy. The records give the forms so found, but a film with no such start may have missed as much."], "members": [{"member": "HfO2", "r²SCAN+rVV10": 577.4, "r²SCAN": 500.2, "PBEsol": 466.1, "LDA": 541.9, "one-shot HSE06": 459.3, "HSE06": 457.5}, {"member": "ZrO2", "r²SCAN+rVV10": 527.5, "r²SCAN": 455.3, "PBEsol": 430.6, "LDA": 506.0, "one-shot HSE06": 427.0, "HSE06": 426.2}, {"member": "Hf0.5Zr0.5O2", "r²SCAN+rVV10": 552.4, "r²SCAN": 477.7, "PBEsol": 448.3, "LDA": 523.8, "one-shot HSE06": 442.9, "HSE06": 441.6}], "agreement": {"margin": 3.0, "all methods": {"on_each_member's_sign": {"agree": 3, "disagree": 0}, "on_each_pair's_order": {"agree": 3, "disagree": 0}}, "r²SCAN against r²SCAN+rVV10": {"on_each_member's_sign": {"agree": 3, "disagree": 0}, "on_each_pair's_order": {"agree": 3, "disagree": 0}, "mean_difference": -74.7, "mean_absolute_difference_as_percent_of_the_mean_size": 13.5, "mean_absolute_difference_in_changes_between_members_as_percent_of_their_mean_size": 10.0}, "PBEsol against r²SCAN+rVV10": {"on_each_member's_sign": {"agree": 3, "disagree": 0}, "on_each_pair's_order": {"agree": 3, "disagree": 0}, "mean_difference": -104.0, "mean_absolute_difference_as_percent_of_the_mean_size": 18.8, "mean_absolute_difference_in_changes_between_members_as_percent_of_their_mean_size": 28.9}, "LDA against r²SCAN+rVV10": {"on_each_member's_sign": {"agree": 3, "disagree": 0}, "on_each_pair's_order": {"agree": 3, "disagree": 0}, "mean_difference": -28.5, "mean_absolute_difference_as_percent_of_the_mean_size": 5.2, "mean_absolute_difference_in_changes_between_members_as_percent_of_their_mean_size": 28.1}, "one-shot HSE06 against r²SCAN+rVV10": {"on_each_member's_sign": {"agree": 3, "disagree": 0}, "on_each_pair's_order": {"agree": 3, "disagree": 0}, "mean_difference": -109.0, "mean_absolute_difference_as_percent_of_the_mean_size": 19.8, "mean_absolute_difference_in_changes_between_members_as_percent_of_their_mean_size": 35.3}, "HSE06 against r²SCAN+rVV10": {"on_each_member's_sign": {"agree": 3, "disagree": 0}, "on_each_pair's_order": {"agree": 3, "disagree": 0}, "mean_difference": -111.0, "mean_absolute_difference_as_percent_of_the_mean_size": 20.0, "mean_absolute_difference_in_changes_between_members_as_percent_of_their_mean_size": 37.3}}}, {"quantity": "the film's gap, in eV", "methods_and_checks": ["Single points, in VASP unless another code is named, on r²SCAN+rVV10 structures that the learned potential PET-MAD searched, at 0 K with static nuclei. One-shot HSE06 is HSE06's energy and levels on r²SCAN+rVV10's orbitals, without self-consistency. The crystals' ionisation energies in HSE06, one-shot or self-consistent, against 9 from photoemission on oxides and GaN: 7% off on average (our mark is 10%), and 3 are too large in size; the changes between them are 71% off (mark 50%), and 24 of 27 go the right way. This missed our marks. A search with twice the effort, from another seed, found a lower form, by over 0.02 J/m², in 0 of 40 bare films that keep their phase. The largest gain was 0.00 J/m², or 0% of their mean surface energy. The records give the forms so found, but a film with no such start may have missed as much. One-shot gaps are wider than self-consistent ones by 10% in TiO2, 32% in CeO2, and within 5% of them in our other compounds that had both."], "members": [{"member": "HfO2", "r²SCAN+rVV10": 4.31, "one-shot HSE06": 5.32, "HSE06": 5.19}, {"member": "ZrO2", "r²SCAN+rVV10": 4.21, "one-shot HSE06": 5.34, "HSE06": 5.19}, {"member": "Hf0.5Zr0.5O2", "r²SCAN+rVV10": 4.18, "one-shot HSE06": 5.27, "HSE06": 5.12}], "agreement": {"margin": 0.05, "all methods": {"on_each_member's_sign": {"agree": 3, "disagree": 0}, "on_each_pair's_order": {"agree": 0, "disagree": 0, "too_close_to_tell": 3}}, "one-shot HSE06 against r²SCAN+rVV10": {"on_each_member's_sign": {"agree": 3, "disagree": 0}, "on_each_pair's_order": {"agree": 0, "disagree": 0, "too_close_to_tell": 3}, "mean_difference": 1.08, "mean_absolute_difference_as_percent_of_the_mean_size": 25.4, "mean_absolute_difference_in_changes_between_members_as_percent_of_their_mean_size": 92.3}, "HSE06 against r²SCAN+rVV10": {"on_each_member's_sign": {"agree": 3, "disagree": 0}, "on_each_pair's_order": {"agree": 1, "disagree": 0, "too_close_to_tell": 2}, "mean_difference": 0.933, "mean_absolute_difference_as_percent_of_the_mean_size": 22.0, "mean_absolute_difference_in_changes_between_members_as_percent_of_their_mean_size": 76.9}}}, {"quantity": "the crystal's ionisation energy through the film's faces, as their mean, in eV", "methods_and_checks": ["Single points, in VASP unless another code is named, on r²SCAN+rVV10 structures that the learned potential PET-MAD searched, at 0 K with static nuclei. One-shot HSE06 is HSE06's energy and levels on r²SCAN+rVV10's orbitals, without self-consistency. The crystals' ionisation energies in HSE06, one-shot or self-consistent, against 9 from photoemission on oxides and GaN: 7% off on average (our mark is 10%), and 3 are too large in size; the changes between them are 71% off (mark 50%), and 24 of 27 go the right way. This missed our marks. A search with twice the effort, from another seed, found a lower form, by over 0.02 J/m², in 0 of 40 bare films that keep their phase. The largest gain was 0.00 J/m², or 0% of their mean surface energy. The records give the forms so found, but a film with no such start may have missed as much. One-shot gaps are wider than self-consistent ones by 10% in TiO2, 32% in CeO2, and within 5% of them in our other compounds that had both."], "members": [{"member": "HfO2", "r²SCAN+rVV10": 6.14, "one-shot HSE06": 6.87, "HSE06": 6.8}, {"member": "ZrO2", "r²SCAN+rVV10": 6.06, "one-shot HSE06": 6.79, "HSE06": 6.7}, {"member": "Hf0.5Zr0.5O2", "r²SCAN+rVV10": 6.1, "one-shot HSE06": 6.82, "HSE06": 6.75}], "agreement": {"margin": 0.05, "all methods": {"on_each_member's_sign": {"agree": 3, "disagree": 0}, "on_each_pair's_order": {"agree": 1, "disagree": 0, "too_close_to_tell": 2}}, "one-shot HSE06 against r²SCAN+rVV10": {"on_each_member's_sign": {"agree": 3, "disagree": 0}, "on_each_pair's_order": {"agree": 1, "disagree": 0, "too_close_to_tell": 2}, "mean_difference": 0.727, "mean_absolute_difference_as_percent_of_the_mean_size": 11.9, "mean_absolute_difference_in_changes_between_members_as_percent_of_their_mean_size": 12.5}, "HSE06 against r²SCAN+rVV10": {"on_each_member's_sign": {"agree": 3, "disagree": 0}, "on_each_pair's_order": {"agree": 1, "disagree": 0, "too_close_to_tell": 2}, "mean_difference": 0.65, "mean_absolute_difference_as_percent_of_the_mean_size": 10.7, "mean_absolute_difference_in_changes_between_members_as_percent_of_their_mean_size": 25.0}}}, {"quantity": "the mean surface stress, in N/m", "methods_and_checks": ["Single points, in VASP unless another code is named, on r²SCAN+rVV10 structures that the learned potential PET-MAD searched, at 0 K with static nuclei. One-shot HSE06 is HSE06's energy and levels on r²SCAN+rVV10's orbitals, without self-consistency. It hasn't been checked against measurements. A search with twice the effort, from another seed, found a lower form, by over 0.02 J/m², in 0 of 40 bare films that keep their phase. The largest gain was 0.00 J/m², or 0% of their mean surface energy. The records give the forms so found, but a film with no such start may have missed as much."], "members": [{"member": "HfO2", "r²SCAN+rVV10": 0.03}, {"member": "ZrO2", "r²SCAN+rVV10": -0.01}, {"member": "Hf0.5Zr0.5O2", "r²SCAN+rVV10": -0.02}]}]}